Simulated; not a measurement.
{"property": "binding energies and charge levels of a defect pair", "host": "4H-SiC", "formula": "SiC", "space_group": "P6_3mc", "defect": "C on a site of Si next to S on a site of C", "symbol": "C_Si–S_C", "method": "The defects' values and the gaps are calculated by DFT, and not measured. The main ones are the hybrid HSE06's, with r²SCAN's beside them where those were obtained. The program is the DFT code, a plane-wave PAW code, at 420 eV, with one mean-value k-point in each supercell. In every functional the cell is held at r²SCAN's lattice, and the host's sites and the distances between them are r²SCAN's. At each charge r²SCAN relaxed many starts in the small cell (sites, bonds made or broken, spins and random moves), and the best of those in the main cell. HSE06 then relaxed the best few at the charges that might be stable, with further starts where a carrier might settle on one atom. In the main cell the lowest states' energies add r²SCAN's change from that k-point to a 2×2×2 mesh. Charged cells have Kumagai and Oba's correction (Phys. Rev. B 89, 195205), by our own code, with the static permittivity. Band edges are the perfect crystal's in the same functional, a hybrid's from a coarse mesh plus r²SCAN's change to a fine one, and they aren't shifted to the measured gap. As a check of the size, r²SCAN's lowest structures were relaxed again in the large cell. There is no spin–orbit coupling, dispersion term or vibrational energy. Each run's spin is collinear and fixed. Open shells with no net spin were tried only on dangling bonds in a covalent crystal, or where some moments had turned over by themselves. Holes on separate anions were mostly tried only with parallel spins, so their net spin is undecided.", "known_error": "Against 60 measured levels of pairs, most of them in Si and none a deep one in an oxide, this method's HSE06 missed by 0.09 eV on average and by at most 0.42, so close levels or spins may be in the wrong order, and 14 of the 60 came out metastable or at or beyond a band's edge. Against 18 measured binding energies HSE06 missed by 0.21 eV on average and by at most 0.74, nearly always binding too strongly. Other functionals' values weren't checked against measurements. Levels in wide-gap oxides and nitrides are probably less sure, since they move with the share of exact exchange. The large cell moved about 95% of r²SCAN's levels and bindings by 0.09 eV or less, though it tends to move a layered host's further. Searching 61 defects again, with three times the random moves, found a lower state in HSE06 for 5 of them, by 0.2 to 0.5 eV, and at 7 of 183 stable charges.", "definitions": "The two parts are nearest neighbours of their kinds of site, and an interstitial lies beside its partner or on an atom beside it. A binding energy is the separate parts' energy less the pair's, so it's positive where they attract. At a fixed charge the parts share it in the cheapest way that their counted states allow, which may leave a hole (h⁺) or an electron (e⁻) to the crystal. At a given Fermi level each has its own stable charge, and electrons come and go at that level. A neutral defect is the lowest of its neutral state and its charged ones with their carriers given to the crystal, at the band's edge or self-trapped. Each charge has the lowest sites, shape and spin that were found for it, so a level may join states on unlike sites. Levels are thermodynamic. Stable charges, structures and unlabelled values are HSE06's. A level at or just beyond an edge is of a localised state, and may lie inside the real gap, above all where HSE06's is too narrow. Another functional's values are for the same charges, from its own valence band, and may lie outside its own gap. They're left out where no such state was obtained in it, or its lowest isn't counted. A state isn't counted if a carrier has over 30% of its weight spread on the far half of the atoms, so shallow, hydrogen-like levels are missing, and such a donor or acceptor shows as charged across the gap. Nor is one in which the host breaks down at an extreme charge, by joining its anions with more holes than the parts bring or by further atoms leaving their sites, though most that have a milder charge's shape do count, as do most pairs with v_O at +2. Such states weren't searched in full. A state's energy is its cell's less the perfect cell's, with its electrons exchanged at the valence band's top and no reservoir for its atoms. Its nearest atoms are in Å from its middle. An atom's moment is the spin in its share of the cell, which can be a neighbour's dangling bond's. A small v is a vacancy.", "notes_with_values_in_HSE06_unless_they_name_another_method": ["Some of these results are doubtful; see the notes after them."], "band_gap_eV": {"HSE06": 3.14, "r2SCAN": 2.6}, "binding_energies": {"at_fixed_charge": [{"reaction": "C_Si(0) + S_C(+2) → C_Si–S_C(+2)", "binding_eV": {"HSE06": 0.82}}, {"reaction": "C_Si(0) + S_C(+1) → C_Si–S_C(+1)", "binding_eV": {"HSE06": 1.9, "r2SCAN": 1.89, "r2SCAN_in_the_large_cell": 1.84}}, {"reaction": "C_Si(0) + S_C(0) → C_Si–S_C(0)", "binding_eV": {"HSE06": 2.32, "r2SCAN": 2.27, "r2SCAN_in_the_large_cell": 2.2}}], "by_fermi_level_in_HSE06": [{"fermi_level": "the valence band's top", "reaction": "C_Si(0) + S_C(+2) → C_Si–S_C(+2)", "binding_eV": {"HSE06": 0.82}}, {"fermi_level": "mid-gap", "reaction": "C_Si(0) + S_C(+2) + e⁻ → C_Si–S_C(+1)", "binding_eV": {"HSE06": 0.89}}, {"fermi_level": "the conduction band's bottom", "reaction": "C_Si(0) + S_C(0) → C_Si–S_C(0)", "binding_eV": {"HSE06": 2.32}}], "between_neutral_defects_in_HSE06": {"binding_eV": {"HSE06": 2.32}, "with_their_carriers_in_the_crystal": []}}, "stable_charges_in_HSE06": [2, 1, 0], "charge_transition_levels": [{"transition": "(+2/+1)", "above_valence_band_eV": {"HSE06": 1.5}, "below_conduction_band_in_HSE06_eV": 1.64}, {"transition": "(+1/0)", "above_valence_band_eV": {"HSE06": 2.35, "r2SCAN": 1.98, "r2SCAN_in_the_large_cell": 1.98}, "below_conduction_band_in_HSE06_eV": 0.79}], "parts_alone": {"C_Si": {"stable_charges_in_HSE06": [0], "charge_transition_levels": []}, "S_C": {"stable_charges_in_HSE06": [2, 1, 0], "charge_transition_levels": [{"transition": "(+2/+1)", "above_valence_band_eV": {"HSE06": 2.57, "r2SCAN": 2.08, "r2SCAN_in_the_large_cell": 2.08}, "below_conduction_band_in_HSE06_eV": 0.57}, {"transition": "(+1/0)", "above_valence_band_eV": {"HSE06": 2.77, "r2SCAN": 2.35, "r2SCAN_in_the_large_cell": 2.34}, "below_conduction_band_in_HSE06_eV": 0.37}]}}, "states": [{"method": "HSE06, with r²SCAN's change to the finer mesh in its energy", "charge": 2, "stable_for_fermi_levels_eV": [0.0, 1.5], "net_spin_μB": 0, "structure": "One S lies on a 4-fold site of C, with 1 C at 2.06 Å and 3 Si at 2.20 Å. One C lies 0.32 Å from a 4-fold site of Si, with 3 C at 1.58 to 1.59 Å and 1 S at 2.06 Å. Those two atoms are 2.06 Å apart.", "energy_eV": {"HSE06": -264.365}, "of_which_Kumagai_Oba_correction_eV": 0.683, "nearest_atoms": ["S 0.00 -0.97 -0.35", "C 0.00 0.97 0.35", "C 1.35 1.51 -0.29", "C -1.35 1.51 -0.29", "C 0.00 0.73 1.92", "Si -1.75 -2.12 0.32", "Si 1.75 -2.12 0.32", "Si 0.00 -1.11 -2.55"], "next_state_found": {"method": "HSE06, with r²SCAN's change to the finer mesh in its energy", "higher_by_eV": {"HSE06": 0.12}, "net_spin_μB": 0, "structure": "One C lies on a 4-fold site of Si, with 3 C at 1.60 to 1.62 Å and 1 S at 2.02 Å. One S lies on a 4-fold site of C, with 1 C at 2.02 Å and 3 Si at 2.20 to 2.22 Å. Those two atoms are 2.02 Å apart."}}, {"method": "HSE06, with r²SCAN's change to the finer mesh in its energy", "charge": 1, "stable_for_fermi_levels_eV": [1.5, 2.35], "net_spin_μB": 1, "structure": "One S lies on a 4-fold site of C, with 3 Si at 2.13 to 2.14 Å and 1 C at 2.45 Å. One C lies 0.60 Å from a 4-fold site of Si, with 3 C at 1.57 Å. Those two atoms are 2.45 Å apart. Its largest moments, in μB, are 0.55 on C.", "energy_eV": {"HSE06": -262.866}, "of_which_Kumagai_Oba_correction_eV": 0.171, "nearest_atoms": ["S 0.00 -1.15 -0.41", "C 0.00 1.15 0.41", "C -1.35 1.47 -0.31", "C 1.35 1.47 -0.32", "C 0.00 0.69 1.91", "Si 1.72 -2.22 0.27", "Si -1.72 -2.22 0.27", "Si 0.00 -1.21 -2.55", "Si -1.51 3.27 0.23", "Si 1.52 3.29 0.22", "Si 0.00 2.41 2.72"], "next_state_found": {"method": "HSE06, with r²SCAN's change to the finer mesh in its energy", "higher_by_eV": {"HSE06": 0.06}, "net_spin_μB": 1, "structure": "One C lies 0.61 Å from a 4-fold site of Si, with 3 C at 1.57 to 1.58 Å. One S lies on a 4-fold site of C, with 3 Si at 2.14 to 2.15 Å and 1 C at 2.46 Å. Those two atoms are 2.46 Å apart. Its largest moments, in μB, are 0.57 on C."}}, {"method": "HSE06, with r²SCAN's change to the finer mesh in its energy", "charge": 0, "stable_for_fermi_levels_eV": [2.35, 3.14], "net_spin_μB": 0, "structure": "One S lies on a 4-fold site of C, with 3 Si at 2.14 to 2.15 Å and 1 C at 2.64 Å. One C lies 0.85 Å from a 4-fold site of Si, with 3 C at 1.61 Å. Those two atoms are 2.64 Å apart.", "energy_eV": {"HSE06": -260.52}, "of_which_Kumagai_Oba_correction_eV": 0, "nearest_atoms": ["S 0.00 -1.25 -0.44", "C 0.00 1.25 0.44", "C 0.00 0.53 1.88", "C -1.38 1.32 -0.39", "C 1.38 1.33 -0.38", "Si 1.71 -2.35 0.21", "Si -1.71 -2.35 0.21", "Si 0.00 -1.35 -2.58", "Si -1.46 3.09 0.19", "Si 0.00 2.26 2.60", "Si 1.47 3.11 0.18"], "next_state_found": {"method": "HSE06, with r²SCAN's change to the finer mesh in its energy", "higher_by_eV": {"HSE06": 0.14}, "net_spin_μB": 0, "structure": "One C lies 0.84 Å from a 4-fold site of Si, with 3 C at 1.58 to 1.61 Å. One S lies on a 4-fold site of C, with 3 Si at 2.14 to 2.15 Å and 1 C at 2.63 Å. Those two atoms are 2.63 Å apart."}}, {"method": "HSE06, with r²SCAN's change to the finer mesh in its energy", "charge": -2, "stable_for_fermi_levels_eV": null, "net_spin_μB": 0, "structure": "One C lies 0.85 Å from a 4-fold site of Si, with 3 C at 1.61 Å. One S lies on a 4-fold site of C, with 3 Si at 2.11 to 2.40 Å and 1 C at 2.72 Å. Those two atoms are 2.72 Å apart. Of the host's other atoms, these have drawn together: Si–Si from 3.08 to 2.58 Å, Si–Si from 3.08 to 2.56 Å and Si–Si from 3.08 to 2.58 Å.", "energy_eV": {"HSE06": -253.383}, "of_which_Kumagai_Oba_correction_eV": 0.594}], "search": {"charges_tried": [-2, -1, 0, 1, 2, 3, 4], "r2SCAN_relaxations_in_the_small_cell": 345, "r2SCAN_relaxations_in_the_main_cell": 34, "HSE06_relaxations": 13}, "host_crystal": {"lattice": "relaxed in r²SCAN", "primitive_cell_Å": ["3.0775 0.0000 0.0000", "-1.5388 2.6652 0.0000", "0.0000 0.0000 10.0765"], "atoms_Å": ["Si 0.0000 0.0000 10.0762", "Si 0.0000 0.0000 5.0380", "Si 0.0000 1.7768 2.5194", "Si 1.5388 0.8884 7.5577", "C 0.0000 0.0000 1.8885", "C 0.0000 0.0000 6.9268", "C 0.0000 1.7768 4.4143", "C 1.5388 0.8884 9.4526"], "static_permittivity_in_r2SCAN_xx_yy_zz": [9.7, 9.7, 10.4], "supercells": {"small": {"atoms": 96, "nearest_image_Å": 10.7}, "main": {"atoms": 160, "nearest_image_Å": 12.3, "matrix": [[0, 4, 0], [2, -1, -1], [-5, -2, 0]], "k_point": [0.188, 0.145, 0.25]}, "large": {"atoms": 320, "nearest_image_Å": 15.9}}}, "notes_on_the_results": {"notes_with_values_in_HSE06_unless_they_name_another_method": ["C_Si–S_C(+2) is metastable: in r²SCAN the same atoms are 0.31 eV lower as another defect, which isn't counted and wasn't itself searched. There: One S lies on a 4-fold site of Si, with 4 C at 1.80 Å.", "In r²SCAN, at some Fermi levels, the atoms of C_Si–S_C are lower as another defect of charge +2, which isn't counted. There: One S lies on a 4-fold site of Si, with 4 C at 1.80 Å."]}, "run_times": ["search of many r²SCAN relaxations, four at a time, in the small cell, 10 runs (96 atoms): 358 to 1,081 s each on 16 vCPUs (AMD EPYC).", "r²SCAN relaxation, in the main cell, 36 runs: 25 to 102 s each on 8 vCPUs (AMD EPYC).", "HSE06 band edges, in the primitive cell (8 atoms): 8 s on 32 vCPUs (AMD EPYC).", "r²SCAN band edges, in the primitive cell, 2 runs (8 atoms): 6 to 10 s each on 32 vCPUs (AMD EPYC).", "HSE06 relaxation, in the main cell, 14 runs: 5 to 9 s each on one H100.", "r²SCAN single point, in the main cell on 2×2×2 k-points, 19 runs: 32 to 69 s each on 16 vCPUs (AMD EPYC, Intel Xeon).", "r²SCAN single point, in the main cell, 7 runs: 23 to 39 s each on 8 vCPUs (AMD EPYC).", "r²SCAN relaxation, in the large cell: 31 s on 32 vCPUs (AMD EPYC).", "r²SCAN relaxation, in the large cell, 3 runs: 4 to 6 s each on one H100."]}